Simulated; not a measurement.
{"formula": "HgZnS2", "space_group": "P-4m2", "property": "doping limits", "method": {"name": "r²SCAN supercells of the charged native defects, at one k-point, corrected for their size, and set against HSE06's band edges", "program": "VASP 6.6.1, with our DFT code for the band edges and the permittivity, and pydefect 0.10.1 for the correction", "known_error": "Where two crystals' limits differed by 0.75 eV or more, the one with the lower value had reached the higher measured carrier density in 26 of 26 p-type pairs, mostly against three oxides, and 36 of 47 n-type ones, and in wide gaps the limits can be too hopeful by 0.7 eV or more."}, "notes": ["The limits are from vacancies of Hg, Zn and S; interstitial Hg, Zn and S; the antisites S on Hg, S on Zn, Hg on S and Zn on S. Net charges are in brackets, with any spin. With its electrons paired, each is taken at its usual charges, or, if it has none, at growing charges of both signs, up to one that is too great for it, and beyond 4 only as far as its ions' full charges lead. Unpaired electrons are tried where one of those states has a level for them. A listed state needn't be the defect's stable one anywhere in the gap, and at a high charge may include carriers that the host traps beside it. The supercell has 48 atoms, and its images lie 10.6 Å apart. There, at one mean-value k-point, away from Γ, VASP relaxed 47 defect structures with PBEsol, and then, with r²SCAN, each defect's best at each charge that it held. A relaxation stops, often at its first step in the second functional, once it is predicted to gain under 4 meV more in the first or 8 meV in the second, and that gain is counted. One that runs out of steps may have up to 50 meV left. The size correction (after Kumagai and Oba) uses a static permittivity of 11.9 to 17.4 by axis.", "A limit is the Fermi level at which the first of these native defects costs nothing, and says nothing of whether a dopant dissolves or is shallow."], "caution": "Some of these results are doubtful; see the notes after them.", "structure": {"cell": {"a": 3.963, "c": 5.744}, "sites": [["Hg", "1a", 0, 0, 0], ["Zn", "1c", 0.5, 0.5, 0.5], ["S", "2g", 0, 0.5, 0.28]], "relaxed_in": "r²SCAN", "starting_structure": "a calculated one from the Open Quantum Materials Database"}, "values": {"host_band_gap_eV": 1.54, "p_type_limit_above_valence_band_eV": -0.05, "n_type_limit_below_conduction_band_eV": -0.22, "growth_for_these_limits": "the best for each doping"}, "ground_state": {"method": "r²SCAN", "program": "our DFT code", "energy_above_hull_meV_per_atom": 34, "magnetic_order": "none"}, "notes_on_the_results": {"notes": ["Aligned by the mean electrostatic potential, HSE06's valence-band top lies 0.38 eV below r²SCAN's, and its conduction-band bottom 0.24 eV above r²SCAN's, whose gap is 0.91 eV with the supercell's settings. These values leave out spin–orbit coupling, which narrows the ground state's gap by 0.02 eV. The chemical potentials are bounded by the crystal's competing phases, calculated in our DFT code with r²SCAN at 0 K. Any lower form of its own formula is ignored. These energies put the crystal 34 meV per atom above its competing phases of other formulas, so it is taken as level with them, which narrows the chemical potentials' range or fixes them.", "p-type limit: −0.05 eV, counted from the valence-band top into the gap, and so inside the band. Only with the Fermi level there would interstitial Zn (2+) cost nothing. By HSE06's edges that is too near the edge to tell whether p-type doping is hindered. This is with chemical potentials, counted from the elements at 0 K, of −0.48 eV for Hg, −1.96 eV for Zn and 0.00 eV for S, in equilibrium with elemental S, solid HgS from the Materials Project and solid ZnS from the Materials Project.", "In that growth, with the Fermi level at the valence-band top, the formation energies, in the order in which the donors would pin it, are 0.10 eV for interstitial Zn (2+), 0.27 eV for the S vacancy (2+), 0.40 eV for Hg on S (2+), 1.32 eV for Zn on S (4+), 0.94 eV for interstitial Hg (2+), 0.99 eV for S on Zn (2+), 1.01 eV for S on Hg (2+), 1.65 eV for S on Zn (3+, spin 1/2), 2.58 eV for S on Zn (4+), 1.86 eV for Zn on S (2+), 1.04 eV for S on Hg (+, spin 1/2), 1.16 eV for S on Zn (+, spin 1/2), 1.90 eV for Hg on S (+, spin 1/2) and 3.47 eV for Zn on S (+, spin 1/2). Where a defect costs more at a greater charge, by these energies it never takes that charge with the Fermi level in the gap. Interstitial Zn (2+) has 4 S at 2.35 Å.", "n-type limit: −0.22 eV, counted from the conduction-band bottom into the gap, and so inside the band. Only with the Fermi level there would the Hg vacancy (2−) cost nothing. By HSE06's edges that is too near the edge to tell whether n-type doping is hindered. This is with chemical potentials, counted from the elements at 0 K, of 0.00 eV for Hg, −1.48 eV for Zn and −0.48 eV for S, in equilibrium with elemental Hg, solid HgS from the Materials Project and solid ZnS from the Materials Project.", "In that growth, with the Fermi level at the conduction-band bottom, the formation energies, in the order in which the acceptors would pin it, are 0.44 eV for the Hg vacancy (2−), 0.50 eV for the Zn vacancy (2−), 2.39 eV for the S vacancy (2−), 6.51 eV for Zn on S (4−), 3.30 eV for Hg on S (2−), 3.57 eV for interstitial S (2−), 1.83 eV for the S vacancy (−, spin 1/2), 1.84 eV for the Hg vacancy (−, spin 1/2), 1.86 eV for the Zn vacancy (−, spin 1/2), 4.65 eV for Zn on S (2−), 2.71 eV for Hg on S (−, spin 1/2), 3.72 eV for interstitial S (−, spin 1/2) and 4.43 eV for Zn on S (−, spin 1/2). Where a defect costs more at a greater charge, by these energies it never takes that charge with the Fermi level in the gap. For Hg on S (4−) there is only a rough estimate from PBEsol, by which it would pin the Fermi level later. Around the Hg vacancy (2−), its 4 nearest S (at first 2.55 Å away) move about 0.2 Å inwards.", "S on Hg (4+), S on Hg (3+), Hg on S (4+) and Hg on S (3+) are left out, since each doesn't hold that charge here, and takes electrons from the valence band or from distant atoms. Zn on S (3−) is left out, since it doesn't hold that charge here, and gives electrons to the conduction band or to distant atoms. Whether a defect holds a charge was tested only in PBEsol or r²SCAN, so a state that is left out might be held with the Fermi level between r²SCAN's band edge and HSE06's. Both limits lie beyond r²SCAN's own band edges, so such a state could pin the Fermi level sooner. A hole or an electron in a wide orbital that is made of a band's own states is taken to move with that band's edge from r²SCAN to HSE06. The formation energies above include that change, which is 0.77 eV for S on Zn (4+), 0.38 eV for S on Zn (3+, spin 1/2), 0.38 eV for the Hg vacancy (−, spin 1/2) and 0.38 eV for the Zn vacancy (−, spin 1/2).", "The remaining notes are on the crystal's structure and ground state.", "Learned potentials relaxed some other structures of this formula and put them higher, and DFT didn't calculate them, so one may still be lower.", "Without spin–orbit coupling, a narrow gap in r²SCAN of a compound of Sb, Te, Hg or Tl can be too wide as well as too narrow."]}, "run_times": {"this_property": ["Our DFT code, r²SCAN single point (4 atoms, 96 k-points): 6 s on 4 vCPUs (AMD EPYC).", "Our DFT code, HSE06 single point with band energies (4 atoms, 245 k-points, bands at 2 k-points): 23 s on 16 vCPUs (AMD EPYC).", "Our DFT code, r²SCAN single point with band energies (4 atoms, 216 k-points, bands at 4 k-points): 6 s on 4 vCPUs (AMD EPYC).", "Our DFT code, r²SCAN DFPT Γ-point phonons, permittivity and Born charges with their ground state (4 atoms, 256 k-points, 864-point k-mesh for the density and further k-points of its own for the field's response): 69 s on 4 vCPUs (AMD EPYC).", "pydefect, finite-size charge corrections, 75 runs: 2 to 3 s each on 4 vCPUs (AMD EPYC), summing to 2.6 min.", "Its runs, timed or not, include those on the perfect crystal, and any on an element, but not those behind its hull of competing phases."]}}